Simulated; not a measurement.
{"formula": "Pr4Si3S12", "space_group": "R3c", "property": "phonon spectrum", "method": {"name": "harmonic phonons by finite displacements in r²SCAN", "program": "Our DFT code for the forces and phonopy 4.13 for the interpolation, with our own scripts for the force constants and sums", "known_error": "In our tests of r²SCAN on insulators without moments, the highest optical frequency at Γ, without any longitudinal shift, was typically 1.3% from the measured one (91 crystals) and the entropy at 298 K 1.2% (62), with nine in ten within about 6 and 4%, but one soft polar mode was 30% too low."}, "notes": ["The force constants are from frozen waves at 4 distinct wavevectors, on a superlattice that is at least 16 Å across.", "The LO–TO splitting is from Born charges and ε∞ found by perturbation theory in our DFT code with r²SCAN.", "The optical frequencies at Γ are without the shift of the longitudinal modes.", "The sums over the modes are given whether or not the crystal survives to each temperature, and leave out anharmonicity and thermal expansion.", "The sums also lack the part of the 4f electrons that are held in the core.", "An instability between the calculated wavevectors could be missed, as could a weak one to a uniform strain.", "The Debye temperature is that of a Debye spectrum with the same mean frequency, and can lie far from the usual one, which rests on the sound waves.", "The dispersion's lines are in the reciprocal axes of the conventional cell, and run from Γ up to the wave that doubles the primitive cell. A point with * is interpolated, which is least sure for the lowest branches, and can make a real mode imaginary. At ζ = 0 the longitudinal modes have their shift for that direction. Only the lowest and the highest modes are listed, and … stands for the rest.", "Wavevectors q are in the reciprocal axes of the conventional cell. After ≡ comes the shortest equivalent one.", "Our tests of these vibrations against measurement had no crystal with a partly filled 4f shell in the core.", "The remaining notes are on the crystal's structure and ground state.", "A real form can lie above another if it is made at high pressure or temperature. DFT can also misrank two forms, as r²SCAN puts rutile above anatase, and hcp Co above bcc.", "Pr is calculated as trivalent, with its 4f electrons held in the core, so their moment and levels are left out. Its PAW file is pslibrary's, regenerated with an added f projector that was set by agreement with VASP.", "The gap in r²SCAN is usually too narrow, but the 4f levels that are left out, above all Pr's and Tb's, can really lie inside a wide gap, and make the real one narrower still."], "structure": {"cell": {"a": 19.301, "c": 8.021}, "sites": [["Pr", "6a", 0, 0, 0], ["Pr", "18b", 0.0034, 0.232, 0.2079], ["Si", "18b", 0.1476, 0.4673, 0.3237], ["S", "18b", 0.0002, 0.2674, 0.8486], ["S", "18b", 0.0832, 0.2015, 0.5077], ["S", "18b", 0.1257, 0.0602, 0.7498], ["S", "18b", 0.1537, 0.3813, 0.1702]], "relaxed_in": "r²SCAN", "starting_structure": "a calculated one from the Materials Project"}, "values": {"has_imaginary_modes": false, "highest_frequency_cm-1": 568, "optical_frequencies_at_gamma_cm-1": [22, 22, 47, 47, 54, 58, 63, 63, 66, 74, 74, 81, 84, 87, 87, 92, 92, 100, 106, 106, 107, 110, 110, 114, 114, 114, 129, 136, 136, 139, 140, 140, 144, 144, 144, 145, 152, 157, 157, 158, 160, 160, 162, 162, 162, 183, 183, 183, 194, 196, 196, 198, 199, 199, 203, 203, 211, 213, 213, 218, 219, 219, 223, 235, 235, 237, 237, 241, 241, 262, 262, 267, 273, 273, 273, 276, 276, 281, 285, 285, 289, 291, 292, 292, 298, 305, 305, 404, 404, 405, 405, 406, 406, 480, 480, 482, 482, 492, 497, 515, 519, 523, 523, 526, 526, 549, 549, 554, 554, 557, 558], "highest_longitudinal_frequency_at_gamma_cm-1": 568, "frequencies_at_zone_boundary_cm-1": {"q = (0, 1/2, 1) ≡ (1/2, 1/2, 0)": [26, 28, 30, 37, 43, 44, 45, 48, 58, 61, 63, 69, 72, 73, 77, 77, 89, 91, 95, 95, 99, 100, 103, 106, 108, 110, 118, 120, 122, 125, 132, 133, 136, 138, 140, 142, 148, 149, 150, 150, 154, 158, 160, 161, 161, 163, 164, 164, 180, 184, 191, 195, 196, 196, 198, 202, 202, 203, 206, 208, 213, 214, 218, 219, 221, 221, 230, 231, 236, 239, 242, 246, 262, 265, 267, 273, 273, 275, 278, 278, 283, 286, 286, 288, 289, 291, 297, 302, 304, 307, 404, 404, 405, 405, 405, 407, 480, 482, 485, 491, 495, 497, 516, 517, 524, 525, 528, 528, 547, 548, 551, 562, 562, 566], "q = (1/2, 0, 1/2)": [44, 44, 46, 46, 53, 53, 57, 57, 63, 63, 72, 72, 80, 80, 84, 84, 92, 92, 97, 97, 100, 100, 104, 104, 107, 107, 114, 114, 119, 119, 128, 128, 135, 135, 140, 140, 147, 147, 149, 149, 155, 155, 160, 160, 162, 162, 166, 166, 188, 188, 191, 191, 194, 194, 199, 199, 203, 203, 209, 209, 215, 215, 218, 218, 220, 220, 230, 230, 232, 232, 239, 239, 269, 269, 273, 273, 276, 276, 278, 278, 279, 279, 283, 283, 296, 296, 300, 300, 301, 301, 405, 405, 406, 406, 408, 408, 481, 481, 484, 484, 492, 492, 517, 517, 525, 525, 530, 530, 551, 551, 558, 558, 560, 560], "q = (0, 0, 3/2) ≡ (0, 1, 1/2)": [48, 48, 49, 49, 49, 49, 65, 65, 65, 65, 71, 71, 78, 78, 78, 78, 82, 82, 98, 98, 98, 98, 103, 103, 113, 113, 113, 113, 119, 119, 133, 133, 136, 136, 136, 136, 150, 150, 150, 150, 153, 153, 162, 162, 162, 162, 168, 168, 189, 189, 189, 189, 193, 193, 202, 202, 202, 202, 206, 206, 214, 214, 214, 214, 220, 220, 231, 231, 231, 231, 239, 239, 273, 273, 273, 273, 273, 273, 279, 279, 279, 279, 283, 283, 297, 297, 297, 297, 305, 305, 405, 405, 405, 405, 408, 408, 483, 483, 483, 483, 491, 491, 517, 517, 526, 526, 526, 526, 556, 556, 558, 558, 558, 558]}, "dispersion_cm-1": {"(ζ, 0, 0)": {"ζ = 0": [0, 0, 0, 22, 31, 47, 47, 54, 58, 63, 63, 66, 74, 75, 81, 84, 87, "…", 550, 554, 557, 558, 567], "ζ = 3/4*": [25, 27, 32, 33, 42, 42, 49, 49, 57, 63, 64, 65, 71, 72, 75, 83, "…", 549, 550, 562, 562, 566], "ζ = 3/2": [26, 28, 30, 37, 43, 44, 45, 48, 58, 61, 63, 69, 72, 73, 77, "…", 548, 551, 562, 562, 566]}, "(ζ, ζ, 0)": {"ζ = 0": [0, 0, 0, 22, 31, 47, 47, 54, 58, 63, 63, 66, 74, 75, 81, 84, 87, "…", 550, 554, 557, 558, 567], "ζ = 1/3*": [24, 24, 27, 34, 41, 44, 48, 49, 59, 61, 64, 64, 70, 73, 75, "…", 548, 551, 561, 561, 566], "ζ = 1/2": [26, 28, 30, 37, 43, 44, 45, 48, 58, 61, 63, 69, 72, 73, 77, "…", 548, 551, 562, 562, 566]}, "(0, 0, ζ)": {"ζ = 0": [0, 0, 0, 22, 22, 47, 47, 54, 63, 63, 64, 66, 74, 74, 81, 84, 87, 87, 92, 92, 100, 106, 106, 107, "…", 537, 549, 549, 554, 554, 557, 568], "ζ = 3/4*": [34, 39, 39, 44, 46, 46, 51, 51, 57, 66, 66, 69, 70, 70, 88, 88, 91, 91, 92, 97, 100, 100, 107, "…", 529, 550, 550, 550, 562, 562, 564], "ζ = 3/2": [48, 48, 49, 49, 49, 49, 65, 65, 65, 65, 71, 71, 78, 78, 78, 78, 82, 82, 98, 98, 98, 98, 103, 103, 113, 113, 113, 113, 119, 119, 133, 133, 136, 136, 136, 136, 150, 150, 150, 150, 153, 153, 162, 162, 162, 162, "…", 491, 491, 517, 517, 527, 527, 527, 527, 556, 556, 558, 558, 558, 558]}}, "density_of_states": {"bin_width_cm-1": 40, "percent_of_modes": [2, 10, 12, 12, 11, 13, 8, 9, 0, 0, 5, 0, 7, 7, 2]}, "mean_frequency_cm-1": 238, "mean_frequency_by_element_cm-1": {"Pr": 101, "Si": 393, "S": 245}, "debye_temperature_of_the_mean_frequency_K": 456, "widest_gap_cm-1": 95, "branch_groups": [{"branches": 48, "range_cm-1": [0, 169], "kinetic_energy_percent": {"S": 48, "Pr": 44}}, {"branches": 24, "range_cm-1": [180, 246], "kinetic_energy_percent": {"S": 84}}, {"branches": 18, "range_cm-1": [262, 309], "kinetic_energy_percent": {"S": 87}}, {"branches": 6, "range_cm-1": [404, 408], "kinetic_energy_percent": {"S": 99}}, {"branches": 6, "range_cm-1": [480, 500], "kinetic_energy_percent": {"Si": 59, "S": 41}}, {"branches": 6, "range_cm-1": [515, 537], "kinetic_energy_percent": {"Si": 62, "S": 38}}, {"branches": 6, "range_cm-1": [547, 568], "kinetic_energy_percent": {"Si": 63, "S": 37}}], "zero_point_energy_meV_per_atom": 44.2, "vibrational_free_energy_meV_per_atom": {"50 K": 44, "100 K": 40, "200 K": 24, "298 K": -1, "600 K": -119, "1000 K": -334}, "vibrational_entropy_J_per_K_mol_atoms": {"50 K": 3.4, "100 K": 9.6, "200 K": 20.7, "298 K": 28.9, "600 K": 45.1, "1000 K": 57.5}, "isochoric_heat_capacity_J_per_K_mol_atoms": {"50 K": 5.9, "100 K": 12.5, "200 K": 19.1, "298 K": 21.8, "600 K": 24.0, "1000 K": 24.6}, "isochoric_specific_heat_at_298_K_J_per_g_K": 0.401, "mean_on_site_force_constant_N_per_m": {"Pr": 114, "Si": 304, "S": 143}, "rms_displacement_along_one_axis_at_298_K_Å": {"Pr": 0.113, "Si": 0.091, "S": 0.109}, "rms_displacement_along_one_axis_at_0_K_Å": {"Pr": 0.04, "Si": 0.048, "S": 0.054}, "rms_displacement_by_axis_at_298_K_Å": {"Pr": {"c": 0.113, "perpendicular to c": 0.112}, "Si": {"c": 0.092, "perpendicular to c": 0.091}, "S": {"c": 0.105, "perpendicular to c": 0.11}}}, "ground_state": {"method": "r²SCAN", "program": "our DFT code", "energy_above_hull_meV_per_atom": 14, "magnetic_order_without_4f_moments": "none"}, "notes_on_the_results": {"notes": ["The zone's boundary is listed only where a wave doubles the cell. The softest mode there has 76% of its kinetic energy on Pr and 21% on S. Pr moves furthest.", "The remaining notes are on the crystal's structure and ground state.", "The crystal lies 14 meV per atom above another structure of this formula, one built by analogy with a form of Gd₄Si₃S₁₂, in space group P2_1/c."]}, "run_times": {"this_property": ["Our DFT code, r²SCAN single point, 172 runs: from 11 s (38 atoms, 32 k-points) to 4.2 min (76 atoms, 16 k-points) on 16 vCPUs, summing to 4.2 h.", "Our DFT code, r²SCAN DFPT permittivity and Born charges with their ground state (38 atoms, 28 k-points, 192-point k-mesh for the field's response in a reduced basis): 16 min on 16 vCPUs (Intel Xeon).", "phonopy, phonon spectrum and thermal properties from given force constants (38 atoms): 8 s on 4 vCPUs (AMD EPYC).", "phonopy, phonon density of states from given force constants (38 atoms): 3 s on 4 vCPUs (AMD EPYC).", "phonopy, phonon dispersion from given force constants (38 atoms): 2 s on 4 vCPUs (AMD EPYC).", "Together these used 72 vCPU-hours."]}}